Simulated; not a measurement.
{"formula": "C24H18Cl4Mn2N12", "space_group": "P-1", "property": "magnetic ordering temperature, exchange couplings and magnons", "method": {"name": "r²SCAN+rVV10 fit to collinear orders' energies, with a classical Monte Carlo", "program": "The DFT code and UppASD 6.0.2", "known_error": "On insulators in our tests, it came within a quarter of the measured ordering temperature for 8 of 17, and was mostly too high."}, "notes": ["These values belong to the calculated collinear order, which may well not be the real one, and another order would have others.", "The couplings are from the energies of collinear orders, with the relaxed crystal held. 17 runs were made, in cells of up to 120 atoms. The k-meshes have 8 to 18 points.", "The model leaves out anisotropy, which can hold a collinear order against a small gain.", "The Curie–Weiss temperature is much rougher than an ordering temperature, and can have the wrong sign where couplings compete.", "A coupling's neighbours are the number of such pairs that an atom of its first site has, on average.", "With the same couplings, quantum spins S would have mean-field and Curie–Weiss temperatures (S + 1)/S times as large as these classical ones.", "For Cr, Mn, Fe and Ni, r²SCAN's couplings are about 1.2 to 2.2 times too strong (judging by Alaei et al., arXiv:2504.15764). Classical spins order too low, which partly hides that in the temperature.", "The remaining notes are on the crystal's structure and ground state.", "Without a U, the gap in r²SCAN+rVV10 of a compound with moments on an open d shell can be several times too narrow.", "r²SCAN+rVV10 can choose the wrong magnetic order, or give one to a crystal that really has none."], "caution": "Some of these results are doubtful; see the notes after them.", "structure": {"cell": {"a": 6.875, "b": 7.359, "c": 14.989, "alpha": 100.59, "beta": 88.78, "gamma": 112.67}, "sites": [["Mn", "2i", 0.0927, 0.0059, 0.3021], ["C", "2i", 0.0137, 0.3331, 0.0863], ["C", "2i", 0.067, 0.2944, 0.1673], ["C", "2i", 0.0736, 0.95, 0.5027], ["C", "2i", 0.1377, 0.8255, 0.9716], ["C", "2i", 0.16, 0.0335, 0.8741], ["C", "2i", 0.2452, 0.2374, 0.8518], ["C", "2i", 0.2648, 0.8488, 0.5899], ["C", "2i", 0.2594, 0.7754, 0.4292], ["C", "2i", 0.2662, 0.4331, 0.7473], ["C", "2i", 0.3276, 0.7567, 0.5121], ["C", "2i", 0.3957, 0.6003, 0.8081], ["C", "2i", 0.4394, 0.5705, 0.8931], ["N", "2i", 0.019, 0.8889, 0.8126], ["N", "2i", 0.135, 0.9438, 0.5853], ["N", "2i", 0.1338, 0.8742, 0.4242], ["N", "2i", 0.1876, 0.2516, 0.7692], ["N", "2i", 0.2249, 0.0089, 0.9522], ["N", "2i", 0.3657, 0.3887, 0.9147], ["H", "2i", 0.0875, 0.482, 0.0709], ["H", "2i", 0.1802, 0.41, 0.2177], ["H", "2i", 0.1927, 0.8083, 0.036], ["H", "2i", 0.2225, 0.4425, 0.6797], ["H", "2i", 0.3071, 0.7138, 0.3652], ["H", "2i", 0.3201, 0.8497, 0.6574], ["H", "2i", 0.4292, 0.6769, 0.5163], ["H", "2i", 0.4603, 0.748, 0.7908], ["H", "2i", 0.464, 0.3064, 0.0541], ["Cl", "2i", 0.3235, 0.8706, 0.2145], ["Cl", "2i", 0.3167, 0.3406, 0.3716]], "relaxed_in": "r²SCAN+rVV10", "starting_structure": "a measured one from the Crystallography Open Database"}, "values": {"neel_temperature_K": null, "mean_field_temperature_K": 7.9, "curie_weiss_temperature_K": -9.7, "model_keeps_the_order": false, "magnon_bandwidth_meV": null, "mean_spins_with_what_they_induce_μB": {"Mn": 5.0}, "chief_couplings": [{"pair": "Mn–Mn", "distance_Å": 6.05, "neighbours": 1, "spins": "opposed", "J_meV": -1.88}, {"pair": "Mn–Mn", "distance_Å": 6.87, "neighbours": 2, "spins": "opposed", "J_meV": -0.08}, {"pair": "Mn–Mn", "distance_Å": 7.36, "neighbours": 2, "spins": "parallel", "J_meV": -0.08}, {"pair": "Mn–Mn", "distance_Å": 7.9, "neighbours": 2, "spins": "opposed", "J_meV": -0.06}, {"pair": "Mn–Mn", "distance_Å": 8.28, "neighbours": 1, "spins": "parallel", "J_meV": -0.03}, {"pair": "Mn–Mn", "distance_Å": 8.58, "neighbours": 1, "spins": "parallel", "J_meV": -0.05}, {"pair": "Mn–Mn", "distance_Å": 8.98, "neighbours": 1, "spins": "opposed", "J_meV": -0.1}, {"pair": "Mn–Mn", "distance_Å": 9.15, "neighbours": 1, "spins": "opposed", "J_meV": 0.0}]}, "ground_state": {"method": "r²SCAN+rVV10", "program": "dft", "energy_above_hull_meV_per_atom": 230, "magnetic_order": "antiferromagnetic"}, "notes_on_the_results": {"notes": ["They are fitted to E = −Σ J e·e over pairs of unit vectors, so a positive J favours parallel spins. There are 8 couplings, out to 9.2 Å, which take in those of longer bonds. The fit misses the energies by 0.00 meV per spin, where those energies span 2.3 meV per spin.", "All of one atom's couplings add up to: Mn +2.03 meV. In such a sum each counts as positive where it favours this order. In the model, parallel spins lie 2.3 meV per spin above this order, with the structure held.", "Cooled in UppASD, the model ends in a spiral or canted state, under 0.01 meV per spin below this order. That gain is 0.4% of the cooled state's energy. In that state the Mn–Mn pairs at 7.36 Å that are parallel in this order have a mean cosine of 0.00, and the Mn–Mn pairs at 8.98 Å that are opposed in this order have a mean cosine of −0.04.", "In a classical Monte Carlo (UppASD) the cooled state orders at 0.40 K, against 7.9 K in mean field. Since that state isn't the collinear order that was calculated, only the mean-field figure, which is nearly the same for both, is given as a value. Many other orders have almost the same energy, and the order in which the simulated sample began may only be frozen in, so the Monte Carlo's figure is an upper bound."]}, "run_times": {"this_property": ["r²SCAN+rVV10 single point, 17 runs (spin-polarised): from 16 s to 58 s (both of those: 120 atoms, 8 k-points) on 16 vCPUs, summing to 10 min.", "UppASD, classical Heisenberg Monte Carlo temperature scan with the model's ground state (4 spins and 22 couplings per cell, supercells of some thousands of spins): 31 s on 16 vCPUs (AMD EPYC).", "Together these used 2.8 vCPU-hours."]}}